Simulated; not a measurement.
{"formula": "IrPdAl2", "space_group": "P4/mmm", "property": "Bader charges", "method": {"name": "r²SCAN, with Bader's analysis of the density", "program": "our DFT code", "known_error": "In our tests on over 100 crystals, our DFT code's and VASP's mean charges of an element differed by 0.01 e in the median, and by about 0.3 e at most, in perchlorates, where our DFT code's match a calculation with all the electrons."}, "notes": ["A Bader charge is not an oxidation state: in a salt it's usually smaller, and in an alloy it also counts how the atoms share the space.", "Our own script averages the atoms' charges, and gives any maximum of the density on a bond between two like atoms of a non-metal or metalloid to those atoms.", "Electrons between the atoms, as in an electride, count as an atom's unless the density has a maximum there.", "The values leave out spin–orbit coupling."], "structure": {"cell": {"a": 4.336, "c": 2.938}, "sites": [["Ir", "1a", 0, 0, 0], ["Pd", "1c", 0.5, 0.5, 0], ["Al", "2e", 0, 0.5, 0.5]], "relaxed_in": "r²SCAN", "starting_structure": "a calculated one from the Alexandria database"}, "values": {"mean_charges_e": {"Ir": -2.69, "Pd": -1.56, "Al": 2.13}, "mean_basin_volumes_Å3": {"Ir": 25.2, "Pd": 20.0, "Al": 5.0}}, "ground_state": {"method": "r²SCAN", "program": "our DFT code", "energy_above_hull_meV_per_atom": 50, "magnetic_order": "none"}, "run_times": {"this_property": ["Our DFT code, r²SCAN single point with Bader charges (4 atoms, 3,630 k-points): 15 s on 4 vCPUs (AMD EPYC)."]}}